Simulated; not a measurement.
{"series": "Loss of Cl from GaClₙ(NMe2)₃₋ₙ as a radical, in the gas", "what_changes": "the number of Cl ligands, n", "about": "These values are gathered from the members' own records, and the series may have further members that aren't given here. A pair of members is compared in the methods that have both. The methods disagree on it if two put it in opposite orders, each by more than any stated margin, and it's otherwise too close to tell if one is within that margin. Signs are counted likewise. A percentage is null where the mean size is within the margin. Agreement between methods doesn't show that they're right.", "quantities": [{"quantity": "the reaction's enthalpy at 298 K, in kJ/mol", "methods_and_checks": ["Single points, in Gaussian bases, on PBE0-D3(BJ) structures, with shared vibrational and spin–orbit terms. CCSD(T) is in a triple-zeta basis, with MP2's correction to quadruple zeta. A member may never have been made. The check that follows covers only the members that are marked as within it. On 36 measured main-group bond enthalpies (nearly all to H, halogens or alkyls, and none of them to Ga or In), ωB97M-V is off by a mean of 10 kJ/mol (3.1%), and passes the marks that were set beforehand."], "members": [{"member": "GaCl(NMe2)2", "ωB97M-V": 443.8, "PBE0-D3(BJ)": 436.2, "r²SCAN-D4": 430.6, "ωB97M(2)": 444.1, "CCSD(T)": 442.1}, {"member": "GaCl2(NMe2)", "ωB97M-V": 424.7, "PBE0-D3(BJ)": 418.4, "r²SCAN-D4": 417.8, "ωB97M(2)": 425.3, "CCSD(T)": 423.9}], "agreement": {"margin": 4.0, "all methods": {"on_each_member's_sign": {"agree": 2, "disagree": 0}, "on_each_pair's_order": {"agree": 1, "disagree": 0}}, "PBE0-D3(BJ) against ωB97M-V": {"on_each_member's_sign": {"agree": 2, "disagree": 0}, "on_each_pair's_order": {"agree": 1, "disagree": 0}, "mean_difference": -6.95, "mean_absolute_difference_as_percent_of_the_mean_size": 1.6, "mean_absolute_difference_in_changes_between_members_as_percent_of_their_mean_size": 6.8}, "r²SCAN-D4 against ωB97M-V": {"on_each_member's_sign": {"agree": 2, "disagree": 0}, "on_each_pair's_order": {"agree": 1, "disagree": 0}, "mean_difference": -10.0, "mean_absolute_difference_as_percent_of_the_mean_size": 2.3, "mean_absolute_difference_in_changes_between_members_as_percent_of_their_mean_size": 33.0}, "ωB97M(2) against ωB97M-V": {"on_each_member's_sign": {"agree": 2, "disagree": 0}, "on_each_pair's_order": {"agree": 1, "disagree": 0}, "mean_difference": 0.45, "mean_absolute_difference_as_percent_of_the_mean_size": 0.1, "mean_absolute_difference_in_changes_between_members_as_percent_of_their_mean_size": 1.6}, "CCSD(T) against ωB97M-V": {"on_each_member's_sign": {"agree": 2, "disagree": 0}, "on_each_pair's_order": {"agree": 1, "disagree": 0}, "mean_difference": -1.25, "mean_absolute_difference_as_percent_of_the_mean_size": 0.3, "mean_absolute_difference_in_changes_between_members_as_percent_of_their_mean_size": 4.7}}}, {"quantity": "the length of the bond that breaks, in Å", "methods_and_checks": ["Relaxed in PBE0-D3(BJ), in the DFT code. On 33 measured gas-phase bond lengths, PBE0-D3(BJ) is off by a mean of 0.009 Å (0.5%), and passes the marks that were set beforehand."], "members": [{"member": "GaCl(NMe2)2", "PBE0-D3(BJ)": 2.145}, {"member": "GaCl2(NMe2)", "PBE0-D3(BJ)": 2.119}]}]}